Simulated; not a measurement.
{"formula": "Ti4AuC2Bi", "space_group": "P-6m2", "property": "plasma frequency and Fermi velocity", "method": {"name": "r²SCAN", "program": "The DFT code and BoltzTraP2 26.3.1", "known_error": "In our tests on 28 metals, its plasma frequencies missed the measured ones by 13% in the median and were mostly too high, most of all in the magnets Fe and FeSn, at 1.7 and 2.6 times the measured."}, "notes": ["BoltzTraP2 interpolated the bands from 2400 irreducible k-points. The sums over the Fermi surface are at 300 K, without spin–orbit coupling. The plasma frequency is Drude's, unscreened. All electrons are taken to have one mean free path λ, which isn't calculated. Correlations that make electrons heavier are left out."], "values": {"plasma_frequency_eV": 3.41, "rms_fermi_velocity_1e5_m_per_s": 3.28, "resistivity_times_mean_free_path_1e-16_ohm_m2": 15.4, "lowest_plasma_frequency_eV": 2.85, "highest_plasma_frequency_eV": 3.65, "resistivity_times_mean_free_path_along_best_axis_1e-16_ohm_m2": 13.8, "resistivity_times_mean_free_path_along_worst_axis_1e-16_ohm_m2": 19.7}, "structure": {"cell": {"a": 3.179, "c": 13.57}, "sites": [["Ti", "2g", 0, 0, 0.3251], ["Ti", "2h", "1/3", "2/3", 0.1615], ["Au", "1a", 0, 0, 0], ["C", "2i", "2/3", "1/3", 0.2445], ["Bi", "1d", "1/3", "2/3", 0.5]], "relaxed_in": "r²SCAN", "starting_structure": "a calculated one from the Open Quantum Materials Database"}, "ground_state": {"method": "r²SCAN", "program": "dft", "energy_above_hull_meV_per_atom": 77, "magnetic_order": "none"}, "notes_on_the_results": {"notes": ["The plasma frequency is 3.65 eV in the ab plane and 2.85 along c, with a root mean square of 3.41. On their own k-mesh, these sums have 0.61 states per eV and atom at the Fermi level.", "The resistivity times λ is 13.8 × 10⁻¹⁶ Ω m² in the ab plane and 19.7 along c, with a harmonic mean of 15.4."]}, "run_times": {"this_property": ["r²SCAN single point with band energies, 2 runs (8 atoms, 432 k-points): 13 s (bands at 81 k-points) and 16 s (bands at 144 k-points) on 4 vCPUs (AMD EPYC).", "r²SCAN single point with band energies, 8 runs (8 atoms, 432 k-points): from 7 s (bands at 340 k-points) to 25 s (bands at 1,200 k-points) on 16 vCPUs (AMD EPYC), summing to 2.3 min.", "BoltzTraP2, band interpolation and Boltzmann transport, 5 runs (8 atoms, 6 bands): from 3 s (81 irreducible k-points) to 51 s (2,400 irreducible k-points) on 4 vCPUs (AMD EPYC), summing to 73 s.", "Together these used 43 vCPU-minutes."]}}